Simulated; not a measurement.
{"formula": "CrFeAs", "space_group": "F-43m", "property": "magnetocrystalline anisotropy and orbital moments", "method": {"name": "r²SCAN with spin–orbit coupling, by second variation with a local stand-in for r²SCAN's exchange–correlation kernel in the spins' response", "program": "dft", "known_error": "We haven't tested its orbital moments against measurements."}, "notes": ["Orbital moments are means over a site's atoms, within atomic spheres, in second variation, and positive where parallel to the atom's spin.", "The finest k-mesh has 729 points, with 39 empty bands and a smearing of 0.1 eV.", "The remaining notes are on the crystal's structure and ground state.", "r²SCAN puts the magnetic metals Cr, Fe and Co too low in energy beside many of their compounds, so one that has been made can seem unstable, most of all where that element is among its competing phases.", "r²SCAN can give a metal moments that are too large, or that the real one lacks, and can choose the wrong order.", "r²SCAN's large moments on Cr made several metals' volumes over 5% too large in our tests."], "caution": "The crystal's structure or ground state is in some doubt; see the notes after the results.", "structure": {"cell": {"a": 5.667}, "sites": [["Cr", "4a", 0, 0, 0], ["Fe", "4c", 0.25, 0.25, 0.25], ["As", "4b", 0.5, 0.5, 0.5]], "relaxed_in": "r²SCAN", "starting_structure": "a calculated one from the Open Quantum Materials Database"}, "values": {"anisotropy_constant_MJ_per_m3": null, "spin_magnetisation_T": 0.26, "orbital_moments_μB": {"spins along a": {"Cr": -0.012, "Fe": 0.046}}}, "ground_state": {"method": "r²SCAN", "program": "dft", "energy_above_hull_meV_per_atom": 225, "magnetic_order": "ferrimagnetic"}, "notes_on_the_results": {"notes": ["In the calculated order, spins are opposed in all of the Cr–Fe pairs at 2.45 Å. The real crystal's pattern can be another.", "Spin–orbit coupling is added to the collinear state by second variation. In r²SCAN the spin moments within atomic spheres are Cr 3.04, Fe −2.31, As −0.05 μB.", "The crystal and its order are cubic, so to second order in the coupling no direction is favoured. The fourth-order constant that is left isn't calculated. In a metal it is usually some hundredths of a MJ/m³, but can be much more where an atom has a large orbital moment.", "The remaining notes are on the crystal's structure and ground state.", "Another structure of this formula, one built by analogy with a form of CrFeP, in space group Pnma, lies 113 meV per atom below the crystal."]}, "run_times": {"this_property": ["r²SCAN single point with force-theorem magnetic anisotropy (3 atoms, 9×9×9 k-mesh, spin-polarised): 22 s on 4 vCPUs (AMD EPYC)."]}}